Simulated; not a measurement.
{"formula": "Pd14PtBi", "space_group": "Amm2", "property": "electric field gradients and quadrupole couplings", "method": {"name": "r²SCAN", "program": "our DFT code", "known_error": "These runs use our DFT code's usual PAW data, as the ground state did."}, "notes": ["Spin–orbit coupling is left out, which can move the gradients at and beside Pt and Bi. In our tests it moved some heavy elements' by next to nothing, and Bi's in Bi₂Se₃ by over half.", "We haven't compared a gradient at Pt with measurement, so the known error doesn't cover it.", "The gradients are those of the magnetic state, whose order, uneven filling of the orbitals or slight distortion can give a site a gradient or an asymmetry that the structure's symmetry forbids. Where it makes a site's atoms differ, the largest is given. An NQR line leaves out the hyperfine field of that order, which would split it."], "caution": "Some of these results are doubtful; see the notes after them.", "structure": {"cell": {"a": 9.172, "b": 5.627, "c": 9.627}, "sites": [["Pd", "2a", 0, 0, 0], ["Pd", "2a", 0, 0, 0.4994], ["Pd", "4c", 0.2449, 0, 0.6672], ["Pd", "4c", 0.2484, 0, 0.1682], ["Pd", "4d", 0, 0.2494, 0.2493], ["Pd", "4e", 0.5, 0.2499, 0.5851], ["Pd", "8f", 0.2459, 0.2476, 0.4187], ["Pt", "2b", 0.5, 0, 0.3345], ["Bi", "2b", 0.5, 0, 0.8346]], "relaxed_in": "r²SCAN", "starting_structure": "a calculated one from the Alexandria database"}, "values": {"sites": {"Pd1": {"Vzz_1e21_V_per_m2": -1.03, "asymmetry": 0.44, "isotope": "105Pd", "quadrupole_coupling_size_MHz": 16.5, "highest_NQR_line_MHz": 4.78}, "Pd2": {"Vzz_1e21_V_per_m2": -0.71, "asymmetry": 0.18, "isotope": "105Pd", "quadrupole_coupling_size_MHz": 11.4, "highest_NQR_line_MHz": 3.39}, "Pd3": {"Vzz_1e21_V_per_m2": 1.58, "asymmetry": 0.08, "isotope": "105Pd", "quadrupole_coupling_size_MHz": 25.3, "highest_NQR_line_MHz": 7.57}, "Pd4": {"Vzz_1e21_V_per_m2": 0.77, "asymmetry": 0.7, "isotope": "105Pd", "quadrupole_coupling_size_MHz": 12.3, "highest_NQR_line_MHz": 3.41}, "Pd5": {"Vzz_1e21_V_per_m2": 0.62, "asymmetry": 0.55, "isotope": "105Pd", "quadrupole_coupling_size_MHz": 9.9, "highest_NQR_line_MHz": 2.82}, "Pd6": {"Vzz_1e21_V_per_m2": 6.76, "asymmetry": 0.06, "isotope": "105Pd", "quadrupole_coupling_size_MHz": 108, "highest_NQR_line_MHz": 32.3}, "Pd7": {"Vzz_1e21_V_per_m2": 1.48, "asymmetry": 0.5, "isotope": "105Pd", "quadrupole_coupling_size_MHz": 23.6, "highest_NQR_line_MHz": 6.78}, "Pt": {"Vzz_1e21_V_per_m2": 11.7, "asymmetry": 0.14}, "Bi": {"Vzz_1e21_V_per_m2": 6.74, "asymmetry": 0.11, "Vzz_axis": "along b (towards a neighbouring Pt)", "isotope": "209Bi", "quadrupole_coupling_size_MHz": 68.7, "highest_NQR_line_MHz": 11.4}}}, "ground_state": {"method": "r²SCAN", "program": "our DFT code", "energy_above_hull_meV_per_atom": 40, "magnetic_order": "ferromagnetic", "kind_of_order_is_decided_in_this_method": false}, "notes_on_the_results": {"notes": ["The gradients are for atoms at rest. Vzz is the tensor's principal value of largest size. A coupling is the size of eQVzz/h, for the isotope's tabulated quadrupole moment Q (Stone, IAEA, INDC(NDS)-0833, 2021, and for Bi arXiv:2503.19488). A site's number counts its element's sites in the structure's order.", "By Löwdin's projections in our DFT code, Bi's p orbital along the axis of Vzz holds 0.98 electrons, and the two across it 1.00 each on average. These counts move charge from anions to cations, so they compare only between sites with like neighbours, and to about 0.03 electron. In our tests an imbalance of under 0.2 electron followed the gradient poorly.", "The gradient at Pd1, Pd2, Pd3, Pd4, Pd5, Pd6, Pd7 and Pt is what is left of large parts that cancel. In our repeats of gradients over 0.3 × 10²¹ V/m² that passed our other checks, our DFT code's and VASP's sizes differed by over a quarter at 3 of 36 sites of Pd.", "At Pd1, Pd2, Pd3, Pd4, Pd5, Pd6, Pd7 and Pt, a coarser mesh of k-points may change the gradient by up to a quarter, or by 0.04 × 10²¹ V/m² where it is small.", "The remaining notes are on the crystal's structure and ground state.", "The magnetic order is undecided, since the lowest states are too close to rank with confidence. DFT often gives a metal weak moments that the real one lacks, so this one's may not be real."]}, "run_times": {"this_property": ["Our DFT code, r²SCAN single point with electric field gradients (16 atoms, 864 k-points, spin-polarised): 2.5 min on 16 vCPUs (Intel Xeon).", "Our DFT code, r²SCAN single point with electric field gradients on a coarser k-mesh as a check (16 atoms, 360 k-points, spin-polarised): 2.3 min on 16 vCPUs (Intel Xeon).", "Our DFT code, r²SCAN single point (16 atoms, 960 k-points, spin-polarised): 5.8 min on 16 vCPUs (Intel Xeon).", "Together these used 2.8 vCPU-hours."]}}